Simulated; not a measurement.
{"formula": "C7H12Cl3NO4", "space_group": "P-1", "property": "band gap", "method": {"name": "HSE06, without phonons or spin–orbit coupling, but for the values that name the coupling", "program": "dft", "known_error": "In our tests on crystals of molecules or rare-gas atoms, HSE06's gap was 2 to 4.6 eV narrower than our G₀W₀'s and 3.8 narrower than one measured band gap, though 0.3 above one edge of absorption."}, "notes": ["Coordinates of k are in the reciprocal axes of the conventional cell."], "values": {"band_gap_eV": 6.0, "gap_type": "direct", "valence_top_at": "zone-boundary point k = (0.5, 0, −0.5)", "conduction_bottom_at": "zone-boundary point k = (0.5, 0, −0.5)", "least_direct_gap_eV": 6.0, "band_gap_with_spin_orbit_eV": 6.0}, "structure": {"cell": {"a": 7.154, "b": 8.281, "c": 10.054, "alpha": 108.04, "beta": 97.07, "gamma": 95.13}, "sites": [["C", "2i", 0.016, 0.2039, 0.3299], ["C", "2i", 0.0762, 0.7833, 0.539], ["C", "2i", 0.111, 0.042, 0.2849], ["C", "2i", 0.1274, 0.7828, 0.7928], ["C", "2i", 0.2664, 0.9456, 0.8619], ["C", "2i", 0.3127, 0.654, 0.1566], ["C", "2i", 0.4885, 0.6123, 0.2446], ["H", "2i", 0.0323, 0.2234, 0.5496], ["H", "2i", 0.0071, 0.9266, 0.256], ["H", "2i", 0.0504, 0.3723, 0.1298], ["H", "2i", 0.0601, 0.1625, 0.0574], ["H", "2i", 0.1242, 0.316, 0.356], ["H", "2i", 0.1322, 0.7544, 0.9903], ["H", "2i", 0.1475, 0.669, 0.5082], ["H", "2i", 0.186, 0.035, 0.1956], ["H", "2i", 0.1815, 0.8945, 0.5568], ["H", "2i", 0.2147, 0.0374, 0.3721], ["H", "2i", 0.2067, 0.6761, 0.7534], ["H", "2i", 0.4891, 0.0727, 0.8369], ["O", "2i", 0.1548, 0.5778, 0.1526], ["O", "2i", 0.2474, 0.0522, 0.9729], ["O", "2i", 0.3497, 0.7679, 0.1017], ["O", "2i", 0.4027, 0.9601, 0.7892], ["N", "2i", 0.0293, 0.7487, 0.9053], ["Cl", "2i", 0.302, 0.376, 0.8328], ["Cl", "2i", 0.4461, 0.4072, 0.263], ["Cl", "2i", 0.4774, 0.227, 0.5844]], "relaxed_in": "r²SCAN+rVV10", "starting_structure": "a measured one from the Crystallography Open Database"}, "ground_state": {"method": "r²SCAN+rVV10", "program": "dft", "energy_above_hull_meV_per_atom": 210, "band_gap_eV": 4.6, "magnetic_order": "none"}, "notes_on_the_results": {"notes": ["Spin–orbit coupling doesn't change the gap in r²SCAN on this structure, and so is taken not to change HSE06's.", "The remaining notes are on the crystal's structure and ground state.", "Its volume ends 6% smaller than in the measured structure from which it began. The calculation leaves out thermal and zero-point expansion."]}, "run_times": {"this_property": ["HSE06 single point with band energies (54 atoms, 12 k-points, bands at 6 k-points): 17 s on 16 vCPUs (AMD EPYC).", "r²SCAN single point, 2 runs (54 atoms): 17 s (24 k-points) and 29 s (96 k-points) on 16 vCPUs.", "r²SCAN single point with band energies, 3 runs (54 atoms, 24 k-points): from 12 s (bands at 46 k-points) to 41 s (bands at 85 k-points) on 16 vCPUs, summing to 76 s.", "r²SCAN+SOC single point with band energies (54 atoms, 24 k-points, with a search for the band edges over many further k-points): 43 s on 16 vCPUs (AMD EPYC).", "Together these used 49 vCPU-minutes.", "Of these, the runs added for a study of the band edges with spin–orbit coupling (methods run: r²SCAN, r²SCAN+SOC) used 44 vCPU-minutes.", "A calculation may also rest on runs that weren't added for it."]}}